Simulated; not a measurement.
{"formula": "RbPbPS4", "space_group": "Pnma", "property": "relaxed structure and formation energy", "method": {"name": "r²SCAN+rVV10", "program": "dft"}, "notes": ["The values with spin–orbit coupling rest on a further run, with no atom moved. All the others leave it out. In our tests on four compounds of Pb, formation energies lay 0.12 eV per atom below measured enthalpies on average without the coupling, and 0.03 below with it.", "The hull is built from a list of measured and predicted phases of these elements, in the same method. Most of those were relaxed by a learned potential and then loosely by DFT, which in a few left the potential's cell as it was.", "Without spin–orbit coupling, which lowers free atoms of Tl, Pb, Bi and Po, the cohesive energy is too high.", "A label such as S1 counts that element's sites, in the structure's order.", "The formation energy is relative to bcc Rb, fcc Pb, black P (measured enthalpies usually start from red P or else from white P, which lies higher) and orthorhombic S₈.", "The gap in r²SCAN+rVV10 is typically 20 to 30% too narrow, by our tests.", "With spin–orbit coupling a gap in r²SCAN+rVV10 is usually too narrow, so it needn't be nearer the real one than the gap without."], "structure": {"cell": {"a": 17.125, "b": 6.675, "c": 6.47}, "sites": [["Rb", "4c", 0.2092, 0.25, 0.0036], ["Pb", "4c", 0.4799, 0.25, 0.7859], ["P", "4c", 0.4038, 0.25, 0.2797], ["S", "4c", 0.0211, 0.25, 0.1503], ["S", "4c", 0.3358, 0.25, 0.5377], ["S", "8d", 0.1195, 0.5037, 0.6021]], "relaxed_in": "r²SCAN+rVV10", "before_relaxation": {"source": "a calculated one from the Materials Project", "space_group": "Pnma", "cell": {"a": 17.659, "b": 6.801, "c": 6.513}, "sites": [["Rb", "4c", 0.2059, 0.25, 0.0301], ["Pb", "4c", 0.4816, 0.25, 0.7883], ["P", "4c", 0.4027, 0.25, 0.2816], ["S", "4c", 0.0173, 0.25, 0.1539], ["S", "4c", 0.3399, 0.25, 0.5449], ["S", "8d", 0.1208, 0.507, 0.6068]]}}, "values": {"formation_energy_eV_per_atom": -0.835, "energy_above_hull_meV_per_atom": 0, "cohesive_energy_eV_per_atom": 3.66, "band_gap_eV": 2.72, "gap_is_direct": true, "least_direct_gap_eV": 2.72, "density_g_per_cm3": 4.06, "volume_Å3_per_atom": 26.42, "magnetic_order": "none", "formation_energy_with_spin_orbit_eV_per_atom": -0.796, "band_gap_with_spin_orbit_eV": 2.52, "least_direct_gap_with_spin_orbit_eV": 2.52, "dimensions_of_bonding": 3, "is_polar": false, "nearest_neighbours_Å": {"P–S": 2.03, "Pb–S": 2.91, "Rb–S": 3.36}, "neighbours": {"Rb": "9 S at 3.36 to 4.08 Å [2 more S at 4.50 Å]", "Pb": "8 S at 2.91 to 3.45 Å [1 more S at 3.72 Å]", "P": "4 S (1 at 2.03, 2 at 2.04 and 1 at 2.06 Å)", "S1": "1 P at 2.06 Å, 3 Pb (1 at 2.91 and 2 at 3.45 Å) and 1 Rb at 3.36 Å", "S2": "1 P at 2.03 Å, 1 Pb at 2.94 Å (P–S–Pb 88°) and 4 Rb (2 at 3.43, 1 at 3.71 and 1 at 4.08 Å)", "S3": "1 P at 2.04 Å, 2 Pb at 3.02 and 3.13 Å and 2 Rb at 3.42 and 3.46 Å"}, "shortest_distances_of_other_pairs_Å": {"Pb–P": 3.45, "Rb–P": 3.78}, "lowest_mixture_of_other_formulas": [{"formula": "Rb4PbP2S8", "space_group": "Ibam", "share_of_atoms": 0.536, "formation_energy_eV_per_atom": -1.043, "structure_is_by_analogy": true}, {"formula": "Pb3P2S8", "space_group": "P2_13", "share_of_atoms": 0.464, "formation_energy_eV_per_atom": -0.54, "structure_is_from": "the Materials Project"}], "energy_above_that_mixture_meV_per_atom": -26}, "measured": ["Measured at 153 K, in space group P2_12_12_1: a = 6.399 Å, b = 6.690 Å and c = 17.297 Å (Yao and Ibers, Acta Crystallographica E, 2004; COD 2204242). The relaxed volume is 0.1% smaller. The relaxed crystal is more symmetric than the measured one: its cell's shape differs by strains of up to 1.1%, and its atoms are displaced by up to 0.22 Å.", "Measured on RbPbPS4 (phase not stated): density 4.053 g/cm³ (153 K, X-ray density, below the 182-184 K transition).", "Measured on RbPPbS4 (P212121): volume 26.44 Å³/atom (153 K, diffraction)."], "notes_on_the_results": {"notes": ["DFT reaches this structure both by itself and after a learned potential has taken the relaxation's first steps. No distortion of lower symmetry was looked for, except any that an order of spins or orbitals brings, so the crystal may be unstable against one.", "Through its 8 S, Pb shares edges with 4 Pb and 4 P, and corners with 2 Pb. Through its 4 S, P shares edges with 4 Pb. That count leaves out Rb.", "Another structure of this formula, a measured one (COD 2204242) in space group P2_12_12_1, lies 1 meV per atom below the crystal, which counts as a tie, and has nearly the same volume.", "The relaxed crystal is itself among the listed phases, one from the Materials Project, and the Materials Project or the COD lists a sample in its space group.", "No moments survive from a start with parallel spins.", "The band gap is direct, at the zone-boundary point k = (0, 0, 0.5). The valence bands are as high at the zone-boundary point k = (0.5, 0, 0.5), to within 0.01 eV. Here k is in the reciprocal axes of the conventional cell."], "on_the_method": {"known_error": "On compounds with a large volume per atom in our tests, it missed measured formation enthalpies by 0.06 eV per atom and volumes by 1.7% on average. Its competing phases and elements may have used any of our builds. Put on one zero, their energies agreed within 0.13 meV per atom in nine of ten, but about one magnetic run in fifty ended in another state."}}, "run_times": {"relaxation_and_ground_state": ["The learned potential PET-MAD, first guess at the structure, which DFT may not use (28 atoms): 10 s on 4 vCPUs (AMD EPYC).", "r²SCAN+rVV10 single point, 3 runs (28 atoms): from 11 s (12 k-points, spin-polarised) to 14 s (18 k-points, spin-polarised) on 16 vCPUs (AMD EPYC), summing to 37 s.", "r²SCAN+rVV10 single point (28 atoms, 12 k-points): 16 s on 4 vCPUs (AMD EPYC).", "r²SCAN+rVV10 relaxation, 2 runs (28 atoms): 22 s (12 k-points, 6 steps) and 24 s (18 k-points, 8 steps) on 16 vCPUs (AMD EPYC).", "r²SCAN+rVV10 single point with band energies, 3 runs (28 atoms, 18 k-points): from 11 s (bands at 17 k-points) to 19 s (bands at 35 k-points) on 16 vCPUs (AMD EPYC), summing to 48 s.", "r²SCAN+rVV10+SOC single point with band energies, 2 runs (28 atoms, 12 k-points): 26 s (with a search for the band edges over many further k-points) and 29 s (bands at 13 k-points) on 16 vCPUs (AMD EPYC).", "Together these used 51 vCPU-minutes."]}}